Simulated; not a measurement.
{"film": "amorphous InGaZnO₄", "defect": "one H in an oxygen vacancy", "series": "Single H atoms in oxygen vacancies in amorphous InGaZnO₄, from site to site", "method": "Plane-wave PAW DFT in our DFT code, at the one k-point (¼, ¼, ¼) and at the film's own fixed lattice. r²SCAN found the structures, with the middle of a smooth cutoff at 330 eV in the searches and then at 540 eV. HSE06, DD-PBE0 and HISS are single points at those structures, at 510 eV. DD-PBE0 has 1/ε∞ = 0.276 of exact exchange, by the film's calculated ε∞, and HISS is a double range-separated hybrid. An even number of electrons was relaxed without spin, and then tested for a lower magnetic state in r²SCAN, but in the hybrids only at saddles with a narrow gap. \"HSE06, relaxed\" is no single point, but has each structure converged again in HSE06. At each charge DFT relaxed starting structures about the site, and for a full shell that stayed there a learned potential proposed more. The lowest form at the site was taken, which needn't be the lowest in the cell. Where hops were searched, it then settled, step by step, into any lower minimum that it reaches with its electrons kept, either over less than 0.2 eV or, if that minimum is no hop away, by a way no higher than its lowest hop. Values are for the settled form unless they say otherwise. Only forms with the H on metal were searched, and a hydroxyl beside trapped electrons may lie lower. Further electrons count as the defect's if a metal within 4.2 Å of the H has a good share of them, so their trap may be a new bond beside it. Some starts at −1 moved metals or an O by 1 to 3 Å to make room for one, and how fast such a form arises is unknown. The learned potential followed up only the first round of those starts, and only where that gave a new or lower form. A formation energy has the Fermi level at the conduction edge, counts O from ½O₂ and H from ½H₂ at rest, and has Kumagai and Oba's correction for a charge's images. A level (q/q′) is the Fermi level at which those charges tie. Levels are counted from the same method's conduction edge in the perfect cell, with its atoms at rest, so a negative one is in the gap and a positive one in the band. That edge is at Γ, from a 2×2×2 mesh. Electrons that spread over more than a quarter of the atoms are the band's, and give no value. Atoms' shares and charges, lengths and harmonic wavenumbers are r²SCAN's. A free energy adds the ideal gas and three modes for each atom that comes or goes, and no other change in the film's vibrations or edges. To see whether the glass itself had relaxed, each full shell's form was undone, with any missing O put back in the best of up to 25 holes. A form one hop away wasn't, and may include such a gain. It's the end of one of the lowest few hops, and others may end lower. In, Ga and Zn count as bonded to O within 2.65, 2.35 and 2.5 Å, and to H within 2.45, 2.2 and 2.25. A bond to O is broken or made if it passes that by 0.15 Å on both sides. Coordinates are in Å from the O, the vacant site, the H or the middle of two H.", "film's_making": "The film is modelled by 8 cubic, periodic and stoichiometric cells of 168 atoms, with no surface and no hydrogen of their own. A learned potential cooled each from a melt, at 10 K/ps from 1,900 to 700 K, at no pressure. r²SCAN relaxed the cells to zero pressure, though a cube keeps a shear stress of about 1 GPa, and aged them: it put a vacancy (neutral, and +2) or a proton at each O, or a hydride beside each metal atom, relaxed, undid that and relaxed again, and kept any form that was over 0.04 eV lower with no O–O or metal–metal bond. A wider search can still find lower ones. A sputtered or ALD film isn't made so, and its structure may differ.", "known_errors": "At 34 sites r²SCAN's search was repeated with twice the effort and another seed. Of their 60 forms, 49 kept their energy within 0.05 eV. Seven came out lower, by up to 0.4 eV (about 30% of r²SCAN's gap), and four higher, by up to 0.75. Forms in five compositions were relaxed again in cells eight times as large, in r²SCAN at the lower cutoff and with no new search. Some bare vacancies then gave their electrons to the band, and fell by 0.4 to 1.5 eV (30% of r²SCAN's gap or more), so the small cell can hold forms that a film wouldn't. They were all three neutral ones whose filled level lay within 0.3 eV of the conduction edge, three of 13 from there to 0.7, and seven of nine at +1 within 0.6, but none of 13 deeper forms. With electrons kept at the defect, 39 levels moved by 0.05 eV (root mean square; 4% of that gap), and 81 formation energies by 0.06, but 20 others, in which more than five atoms move over 0.5 Å, by 0.18 (15%). At the same structures, 16 r²SCAN levels differed in VASP by 0.04 eV, and 40 formation energies by 0.07 (root mean squares; 3 and 5% of the gap). From each method's conduction edge, 29 levels lay on average 0.57 eV higher in r²SCAN than in the RPA with G₀W₀'s edge, and 0.40 higher in HSE06 (19 and 14% of G₀W₀'s gap). DD-PBE0's and HISS's differed from the RPA's by 2 and 5% of it (root mean squares), though their gaps are 17% wider. Those tests were made before starts that rearrange the film were added at −1. With about twice the starts, that form's energy then stayed within 0.05 eV at 11 of 16 sites, fell at two, by up to 0.7 eV (about half of r²SCAN's gap), and rose at three, by up to 0.5. In cells eight times as large, 20 forms with two electrons trapped beside one H were relaxed again too. Five of the nine whose filled level lay over r²SCAN's conduction edge or within 0.3 eV of it gave them to the band, but none of 11 deeper ones. With their electrons kept, their levels moved by 0.05 eV (root mean square; 3% of r²SCAN's gap). ", "lab_check": "We found no measured thermodynamic level or formation energy of this defect in an amorphous film, so those and their trends with composition are unchecked. In crystalline ZnO, r²SCAN makes H on an O site a shallow donor, as is observed. Five of hydrogen's harmonic wavenumbers in crystalline ZnO and In₂O₃ were 5.3% from measured ones in r²SCAN (root mean square, with the stretches' anharmonicity taken out), which just misses our bar of 5%. This defect's two were 8% low and 5% high. HSE06's gap of amorphous InGaZnO₄ is 21% under measured ones, and DD-PBE0's and HISS's are 8 to 9% over.", "cell": {"atoms": "In24 Ga24 Zn24 O96", "side_Å": 12.93, "film's_density_g/cm³": 5.84}, "site": "cell 1, site 94 (In3), an O that was chosen at random, apart from its cell's others", "that_O_in_the_perfect_film": {"its_metals_(and_how_many_O_each_has)": "In at 2.05 Å (5 O), In at 2.06 Å (5 O), In at 2.12 Å (5 O)", "Bader_charge_e": -1.28, "electron's_potential_energy_over_the_mean_at_O_eV": 0.17, "atoms_within_3.5_Å_xyz": "O 0.00 0.00 0.00; In 0.17 1.89 0.77; In -1.61 -0.49 -1.19; In 1.76 -1.16 -0.20; O 0.63 0.85 2.60; O 0.70 -2.42 -1.41; Zn 0.93 1.42 -2.40; O 2.48 0.36 -1.54; O -2.86 -0.37 0.59; O 0.25 2.73 -1.18; O 1.32 -2.16 1.67; O -0.51 0.28 -3.03; In -0.03 -1.12 2.88; O -2.54 1.48 -1.37; O -1.29 -2.47 1.98; O -1.81 2.84 0.84"}, "cell's_gap_eV": {"r²SCAN": 1.29, "HSE06": 2.4, "DD-PBE0": 3.35, "HISS": 3.29, "HSE06, relaxed": 2.44}, "calculated_static_permittivity_in_the_correction": 13.1, "charges": [{"charge": "+1", "starting_structures": "26", "hydrogen_is": "H on metal", "hydrogen": [{"nearest_O_Å": 2.474, "its_metals": "In at 1.78 Å (4 O), In at 2.03 Å (5 O)", "Bader_charge_e": -0.45}], "from_the_chosen_site_Å": 0.34, "film's_change": {"furthest_move": "O by 1.03 Å", "move_over_0.5_Å": "3 O", "bonds_broken": "3 In–O and 1 Zn–O", "bonds_made": "2 In–O and 1 Zn–O"}, "atoms_within_3.5_Å_xyz": "H 0.00 0.00 0.00; In 0.40 1.60 0.69; In -1.42 -0.85 -1.18; O 0.17 -2.24 -1.04; In 2.04 -1.60 -0.53; O 0.84 0.54 2.53; O -2.61 -0.69 0.62; O 0.42 2.51 -1.24; O 2.54 0.31 -1.35; O -2.37 1.15 -1.32; Zn 1.10 1.26 -2.49; O -0.31 0.04 -3.00; O -1.58 2.56 0.82; O 1.54 -2.34 1.53; Ga -2.74 1.11 1.22; In 0.24 -1.43 2.92; Zn -1.51 2.87 -1.26", "H's_wavenumbers_cm⁻¹": [1691, 749, 586], "formation_energy_eV": {"r²SCAN": 2.94, "HSE06": 2.86, "DD-PBE0": 3.28, "HISS": 3.4, "HSE06, relaxed": 2.88}, "of_which_the_images'_correction_in_r²SCAN_eV": 0.08, "a_lower_form_one_hop_away": {"hop": "from H on metal to a hydroxyl", "barrier_in_r²SCAN_eV": 1.19, "formation_energy_eV": {"r²SCAN": 2.32, "HSE06": 2.16, "DD-PBE0": 2.6, "HISS": 2.86, "HSE06, relaxed": 2.18}}, "to_add_for_a_free_energy_eV": {"note": "Those two gases can't be in equilibrium together. In H₂, water sets a far lower potential for O, which wasn't calculated."}}, {"charge": "0", "starting_structures": "12, of which 6 gave electrons to the conduction band", "hydrogen_is": "H on metal", "hydrogen": [{"nearest_O_Å": 2.648, "its_metals": "In at 1.87 Å (4 O), In at 2.16 Å (5 O), In at 2.23 Å (3 O)", "Bader_charge_e": -0.47}], "trapped_electrons": {"of_the_highest_filled_level": "In with 3 O has 40% (and gains 0.59 e)"}, "from_the_chosen_site_Å": 0.24, "film's_change": {"furthest_move": "O by 1.27 Å", "move_over_0.5_Å": "4 O, 3 Zn, 4 In and 1 Ga", "bonds_broken": "6 In–O, 2 Ga–O and 2 Zn–O", "bonds_made": "5 In–O, 1 Ga–O and 3 Zn–O"}, "trapped_electrons'_Kohn–Sham_level_eV": {"r²SCAN": -0.23, "HSE06": -0.75, "DD-PBE0": -1.6, "HISS": -1.29, "HSE06, relaxed": -0.82}, "formation_energy_eV": {"r²SCAN": 4.35, "HSE06": 4.3, "DD-PBE0": 4.36, "HISS": 4.78, "HSE06, relaxed": 4.29}}, {"charge": "−1", "starting_structures": "125, of which 62 gave electrons to the conduction band, 5 trapped their charge elsewhere in the film and 4 went to another place or bonding", "hydrogen_is": "H on metal", "hydrogen": [{"nearest_O_Å": 2.647, "its_metals": "In at 1.83 Å (4 O), In at 1.97 Å (5 O)", "Bader_charge_e": -0.47}], "trapped_electrons": {"of_the_highest_filled_level": "In with 2 O has 44% (and gains 1.07 e)"}, "from_the_chosen_site_Å": 0.41, "film's_change": {"furthest_move": "O by 1.37 Å", "move_over_0.5_Å": "8 O, 4 In, 3 Zn and 1 Ga", "bonds_broken": "4 In–O, 2 Ga–O and 2 Zn–O", "bonds_made": "6 In–O, 2 Ga–O and 3 Zn–O"}, "atoms_within_3.5_Å_xyz": "H 0.00 0.00 0.00; In -0.35 1.66 0.70; In 1.60 -1.15 -0.08; In -1.88 -1.46 -1.14; O 0.12 0.63 2.57; O 2.11 0.19 -1.63; O -0.15 2.51 -1.26; O 0.32 -2.58 -1.08; Zn 0.57 1.23 -2.49; O 0.98 -2.25 1.64; O 2.92 0.60 1.05; O -0.83 0.05 -3.07; In -0.50 -1.40 2.85; O 1.11 2.92 1.41", "H's_wavenumbers_cm⁻¹": [1532, 758, 684], "trapped_electrons'_Kohn–Sham_level_eV": {"r²SCAN": -0.2, "HSE06": -0.72, "DD-PBE0": -1.55, "HISS": -1.15, "HSE06, relaxed": -0.93}, "formation_energy_eV": {"r²SCAN": 4.56, "HSE06": 4.26, "DD-PBE0": 3.92, "HISS": 4.45, "HSE06, relaxed": 4.21}, "of_which_the_images'_correction_in_r²SCAN_eV": 0.06, "to_add_for_a_free_energy_eV": {"note": "Those two gases can't be in equilibrium together. In H₂, water sets a far lower potential for O, which wasn't calculated."}}], "level_(+1/−1)_from_the_conduction_edge_eV": {"r²SCAN": 0.81, "HSE06": 0.7, "DD-PBE0": 0.32, "HISS": 0.53, "HSE06, relaxed": 0.66}, "that_level_with_the_lower_forms_one_hop_away_eV": {"r²SCAN": 1.12, "HSE06": 1.05, "DD-PBE0": 0.66, "HISS": 0.8, "HSE06, relaxed": 1.02}, "stable_charge_at_the_conduction_edge,_before_any_hop": {"r²SCAN": "+1", "HSE06": "+1", "DD-PBE0": "+1", "HISS": "+1", "HSE06, relaxed": "+1"}, "those_methods_agree_on_it": true, "formation_energy_of_this_site's_vacancy_with_no_H,_before_any_settling_elsewhere,_by_charge_eV": {"+2": {"r²SCAN": 2.99, "HSE06": 3.13, "DD-PBE0": 3.97, "HISS": 4.09, "HSE06, relaxed": 3.18}, "0": {"r²SCAN": 3.42, "HSE06": 3.25, "DD-PBE0": 3.34, "HISS": 3.85, "HSE06, relaxed": 3.25}}, "energy_of_filling_it_from_H₂,_for_each_H,_with_electrons_at_the_conduction_edge_eV": {"from charge 0 to +1": {"r²SCAN": -0.48, "HSE06": -0.39, "DD-PBE0": -0.06, "HISS": -0.45, "HSE06, relaxed": -0.37}, "from charge +2 to +1": {"r²SCAN": -0.05, "HSE06": -0.26, "DD-PBE0": -0.69, "HISS": -0.7, "HSE06, relaxed": -0.29}}, "notes": ["At charge 0, in r²SCAN, the highest filled level lies over the conduction edge or within 0.6 eV of it, so in a larger cell the band may take its electrons.", "At charge −1, in r²SCAN, the highest filled level lies over the conduction edge or within 0.3 eV of it, so in a larger cell the band may take its electrons.", "At charge −1, the film doesn't go back once the defect is undone, but in r²SCAN stays 0.26 eV over where it began."], "note_on_the_runs": "A run of rough relaxations has up to four, with the time of all and the steps of the longest.", "run_times": ["rough r²SCAN relaxations of a search, in our DFT code, 76 runs (168 atoms): 51 to 2,995 s each on 4 vCPUs (AMD EPYC, AMD EPYC 9755, Intel Xeon).", "relaxations with a learned potential, and not DFT, 2 runs (168 atoms): 7 to 8 s each on one shared H100.", "rough r²SCAN relaxations of a search, in our DFT code, 4 runs (168 atoms): 9 to 26 s each on one H200.", "r²SCAN relaxation and single point, in our DFT code, 6 runs (168 atoms): 174 to 387 s each on 8 vCPUs (AMD EPYC, AMD EPYC 9755).", "single points in HSE06, DD-PBE0, HISS, with the search for lower states, in our DFT code, 3 runs (168 atoms): 41 to 84 s each on one H100.", "HSE06 relaxation and single point, in our DFT code, 3 runs (168 atoms): 26 to 39 s each on one H100.", "rough r²SCAN relaxations of a search, in our DFT code (168 atoms): 63 s on 8 vCPUs (AMD EPYC).", "single points in HSE06, DD-PBE0, HISS, with the search for lower states, in our DFT code, 2 runs (168 atoms): 40 to 60 s each on one H200.", "HSE06 relaxation and single point, in our DFT code, 2 runs (168 atoms): 20 to 27 s each on one H200.", "r²SCAN force constants by finite differences, in our DFT code, 3 runs (168 atoms): 167 to 367 s each on 8 vCPUs (AMD EPYC, AMD EPYC 9755).", "the molecule O₂ in each method, in our DFT code (2 atoms): 231 s on 8 vCPUs (AMD EPYC).", "the molecule H₂ in each method, in our DFT code (2 atoms): 114 s on 8 vCPUs (AMD EPYC).", "single points in r²SCAN, HSE06, DD-PBE0, HISS, with the search for lower states, in our DFT code (168 atoms): 117 s on one H200.", "single points in HSE06, with the search for lower states, in our DFT code (168 atoms): 53 s on one H200."]}